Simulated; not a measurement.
{"step": "C2H5* + O* → C2H4* + OH*", "face": "W(110)", "about": "Part of a network of reactions for the thermal atomic layer deposition of W on itself. The slab was cut from the crystal at rev-vdW-DF2's lattice (a = 3.172 Å), and is 6.7 Å thick, with its lowest 50% of atoms held. In rev-vdW-DF2's tests of this slab with Cl, CO and an adatom, a finer k-mesh than the energies' moved an energy of adsorption by up to 0.04 eV (2.1%), a wider cell (where the site was the same) by 0.010 eV (0.5%), and more held layers by 0.02 eV (0.8%), where the percentages are of those energies' mean size.", "method": "Plane-wave PAW DFT in our DFT code. rev-vdW-DF2 made the structures and vibrations, from starts that learned potentials proposed, and r²SCAN+rVV10, optB88-vdW and RPBE are single points on those structures. optB88-vdW is close kin to rev-vdW-DF2, so their agreement shows little, and RPBE has no dispersion, so it binds large fragments too weakly. A star marks what is adsorbed. Each fragment is alone in its cell on a clean face, where a film that grows is crowded and rough. Energies are electronic, with no zero-point energy unless they say so. The slab is W64, with its lowest 32 atoms held, in a cell of 1.14 nm² by 25 Å, with a dipole correction. Its k-mesh is 3×3 for structures and 3×3 for energies, which are extrapolated from a Gaussian smearing of 0.2 eV. Each energy had a search for lower electronic states. rev-vdW-DF2's also tested for a magnet, and the other methods have spin only where it found one. Wavenumbers are with the slab held still, so by the reduced mass the stretch of a bond to one of its atoms is too low, by up to about half where that atom is much the lighter. Reactants and products are each at their lowest found, and apart, from runs that aren't among those timed here. Atoms count as bonded within 1.22 times the sum of their covalent radii plus 0.1 Å, and hollows of different stacking aren't told apart.", "search": "The learned potential PET-MAD began 18 scans and 40 guesses with the bonds half made, and refined the lowest, which it also tried at 24 other places. Another learned potential climbed from 32 copies of the lowest tops. DFT tried 3 of the lowest paths, and a lower one may exist. Moves between sites and conformers are taken to be faster than the step. One calculator jumped between all these structures, which is the likely cause of any warning on its trajectory's energy.", "known_errors": ["Against 15 barriers of small molecules on Ru, Rh, Ir and NiAl, derived from measurements (three are those of functionals that match molecular beams, one of them RPBE), the mean absolute error was 0.41 eV (46% of the mean size) in rev-vdW-DF2, 0.50 (55%) in r²SCAN+rVV10, 0.35 (39%) in optB88-vdW and 0.16 (18%) in RPBE. On average rev-vdW-DF2 put the 7 from the gas 0.56 eV (77%) too low, the 5 splittings on the surface 0.29 eV (31%) too low and the 3 recombinations 0.28 eV (22%) too high. In rev-vdW-DF2, 29 differences between them of over 0.2 eV (0.87 on average) were 58% off, and 86% had the right sign. So rev-vdW-DF2 missed our pass mark (0.2 eV and 25%, with differences under 50% off and 85% right in sign). RPBE met it. Trends between faces are barely tested. No measured case had a halogen, a precursor or a large ligand, or was on Mo or a silicide.", "A random 162 steps were searched again on PET-MAD alone, about three times as hard and from another seed. In rev-vdW-DF2 its top was over 0.1 eV lower (about 14% of a typical barrier) in 24, and that much higher in 11. Only 10 of the lower ones were converged saddles that lead to the products, and those were at most 0.5 eV lower.", "As a test of the program alone, VASP made r²SCAN+rVV10 single points on the same structures for 1099 steps of smaller fragments without spin. Its barriers differed from our DFT code's by a mean 0.004 eV (0.6% of their mean size), and by at most 0.03."], "outcome": "The top is a saddle that was converged on DFT's forces, with a negative curvature along its mode. DFT relaxations from its two sides gave the structures before and after it. Those could stop at 0.05 eV/Å, so either may be a shelf and no true minimum.", "top_above_the_reactants_eV": {"rev-vdW-DF2": 1.29, "r²SCAN+rVV10": 1.35, "optB88-vdW": 1.35, "RPBE": 1.37, "range": "0.08 eV, 6% of their mean size (0.06 eV without RPBE)"}, "reaction_energy_eV": {"rev-vdW-DF2": 0.64, "r²SCAN+rVV10": 0.62, "optB88-vdW": 0.68, "RPBE": 0.74, "range": "0.12 eV, 18% of their mean size (0.06 eV without RPBE)", "signs": "agree"}, "rates": {"about": "By transition-state theory, at kT/h over the highest in free energy of the top and the two sides, with no tunnelling, diffusion or count of equivalent paths. Where two fragments meet, a constant is per site, and is to be multiplied by both coverages. The adsorbate's atoms vibrate harmonically on a rigid slab, with imaginary modes and those under 50 cm⁻¹ raised to that, which understates the entropy of what is loosely bound.", "°C": [200, 300, 400], "forward": {"rev-vdW-DF2_zero_point_change_to_the_top_eV": -0.17, "rev-vdW-DF2_prefactor_over_the_top_at_300_°C_per_s": "5.2e+12", "log10_rate_constant_per_s": {"rev-vdW-DF2": [0.7, 2.9, 4.4], "r²SCAN+rVV10": [0.1, 2.4, 4.0], "optB88-vdW": [0.1, 2.3, 3.9], "RPBE": [-0.1, 2.2, 3.8], "range": [0.8, 0.7, 0.6], "range_without_RPBE": [0.6, 0.6, 0.5]}}, "backward": {"rev-vdW-DF2_zero_point_change_to_the_top_eV": -0.13, "rev-vdW-DF2_prefactor_over_the_top_at_300_°C_per_s": "6.7e+12", "log10_rate_constant_per_s": {"rev-vdW-DF2": [7.3, 8.3, 9.0], "r²SCAN+rVV10": [6.5, 7.6, 8.4], "optB88-vdW": [7.1, 8.2, 8.9], "RPBE": [7.6, 8.5, 9.2], "range": [1.1, 0.9, 0.8], "range_without_RPBE": [0.8, 0.7, 0.6]}}}, "in_rev-vdW-DF2": {"apart": {"C2H5*": "C to 3 W; H to 1 W (×3); C to 1 W", "O*": "O to 3 W", "C2H4*": "C to 3 W; H to 1 W (×2); C to 2 W", "OH*": "O to 3 W"}, "along_the_path": {"before": {"eV_against_the_top_on_the_structures_mesh": -1.33, "parting_C4–H7_Å": 1.17, "forming_H7–O8_Å": 2.54, "bonded": "C to 3 W; H to 1 W (×2); C to 1 W; O to 3 W"}, "top": {"eV_against_the_top_on_the_structures_mesh": 0.0, "parting_C4–H7_Å": 1.66, "forming_H7–O8_Å": 1.18, "bonded": "C to 3 W; H to 1 W; C to 1 W; O to 3 W"}, "after": {"eV_against_the_top_on_the_structures_mesh": -0.47, "parting_C4–H7_Å": 3.27, "forming_H7–O8_Å": 0.98, "bonded": "C to 3 W; H to 1 W (×2); C to 1 W; O to 3 W"}}, "at_the_top": {"bonds_to_the_slab_Å": {"C1–W(s)": [2.34, 2.34, 2.44], "H3–W(s)": [2.08], "C4–W(s)": [2.24], "O8–W(s)": [2.16, 2.18, 2.2]}, "own_bonds_Å": {"C1–H2": 1.12, "C1–H3": 1.15, "C1–C4": 1.53, "C4–H5": 1.1, "C4–H6": 1.1, "H7–O8": 1.18}, "bader_charge_e": -1.52, "bader_charges_e": {"C1": -0.49, "H2": 0.04, "H3": -0.03, "C4": -0.37, "H5": 0.04, "H6": 0.04, "H7": 0.45, "O8": -1.19}, "work_function_eV": {"clean": 5.02, "with_it": 4.55}, "d_band_centre_of_the_bonded_atoms_when_clean_eV": 0.0, "largest_move_of_a_slab_atom_Å": 0.16, "wavenumbers_cm-1": "1126i 180 230 255 307 312 379 431 469 549 620 805 902 939 1023 1089 1127 1240 1316 1383 2405 2734 2936 3005", "structure_Å": "C1 0.00 0.00 1.76; H2 -0.82 0.57 2.26; H3 -0.22 -1.10 2.01; C4 1.38 0.35 2.32; H5 1.40 1.29 2.88; H6 1.75 -0.46 2.97; H7 2.84 -0.11 1.67; O8 3.80 -0.72 1.37; W(s) -0.30 -1.69 0.02; W(s) -1.28 0.92 0.02; W(s) 1.43 0.92 0.15; W(s) 5.19 -1.71 0.04; W(s) 4.23 0.93 0.01; W(s) 2.42 -1.76 0.01"}}, "run_times": ["a search for a fragment's poses with the learned potential PET-MAD (71 atoms): 154 s on 16 vCPUs (Intel Xeon).", "a search for a step's saddles with the learned potential PET-MAD (72 atoms): 1,439 s on 16 vCPUs (Intel Xeon).", "rev-vdW-DF2 search for a saddle and its ends in our DFT code, with the learned potential PET-MAD choosing the steps, 2 runs (72 atoms): 1,307 to 3,341 s each on 16 vCPUs (Intel Xeon).", "rev-vdW-DF2 relaxation of a slab in our DFT code (64 atoms): 78 s on 16 vCPUs (Intel Xeon).", "rev-vdW-DF2 single point on a slab in our DFT code, with a search for lower electronic states, 3 runs (64 to 72 atoms): 122 to 324 s each on 16 vCPUs (AMD EPYC, Intel Xeon).", "r²SCAN+rVV10 single point on a slab in our DFT code, with a search for lower electronic states, 2 runs (64 to 72 atoms): 151 to 187 s each on 16 vCPUs (AMD EPYC).", "optB88-vdW single point on a slab in our DFT code, with a search for lower electronic states, 2 runs (64 to 72 atoms): 45 to 68 s each on 16 vCPUs (AMD EPYC).", "RPBE single point on a slab in our DFT code, with a search for lower electronic states, 2 runs (64 to 72 atoms): 29 to 49 s each on 16 vCPUs (AMD EPYC).", "searches for saddles and their ends with a learned potential, and not DFT (72 atoms): 5 s on one shared H100.", "rev-vdW-DF2 force constants of an adsorbate by finite differences in our DFT code, 2 runs (72 atoms): 717 to 2,095 s each on 16 vCPUs (AMD EPYC, Intel Xeon)."]}